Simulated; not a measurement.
{"formula": "CrMn3Ge", "space_group": "Cm", "property": "relaxed structure and formation energy", "method": {"name": "r²SCAN", "program": "dft", "known_error": "On magnetic metals in our tests, it missed measured formation enthalpies by 0.08 eV per atom and volumes by 2% on average. Its competing phases and elements may have used any of our builds. Put on one zero, their energies agreed within 0.13 meV per atom in nine of ten, but about one magnetic run in fifty ended in another state."}, "notes": ["A learned potential took the relaxation's first steps, and DFT finished it. No distortion of lower symmetry was looked for, except any that an order of spins or orbitals brings, so the crystal may be unstable against one.", "The hull is built from a list of measured and predicted phases of these elements, in the same method. Most of those were relaxed by a learned potential and then loosely by DFT, which in a few left the potential's cell as it was.", "In our tests the cohesive energies of 22 transition metals missed by 0.4 eV per atom on average, and a compound carries its elements' errors in proportion.", "The states at the Fermi level are averaged over about 0.1 eV.", "A label such as Mn1 counts that element's sites, in the structure's order.", "Our list of phases has no other structure of this formula, so none was compared.", "r²SCAN puts the magnetic metals Cr, Fe and Co too low in energy beside many of their compounds, so one that has been made can seem unstable, most of all where that element is among its competing phases. In our tests, the formation energies of CoSb, Co₂P, Zr₂Co, HfCo₂, FeGe, FeSi and Cr₃Si lay about 0.1 to 0.2 eV per atom above measured ones, but those of Pt's alloys with Cr or Fe (CrPt₃, FePt, FePt₃ and Fe₃Pt) lay about as far below.", "r²SCAN can give a metal moments that are too large, or that the real one lacks, and can choose the wrong order.", "r²SCAN's large moments on Mn made several metals' volumes over 5% too large in our tests."], "caution": "Some of these results are doubtful; see the notes after them.", "structure": {"cell": {"a": 8.773, "b": 3.929, "c": 5.832, "beta": 134.6}, "sites": [["Cr", "2a", 0, 0, 0], ["Mn", "2a", 0.1926, 0, 0.8031], ["Mn", "2a", 0.3991, 0, 0.6059], ["Mn", "2a", 0.598, 0, 0.3965], ["Ge", "2a", 0.799, 0, 0.2027]], "relaxed_in": "r²SCAN", "before_relaxation": {"source": "a calculated one from the Alexandria database", "space_group": "Cm", "cell": {"a": 8.521, "b": 3.283, "c": 6.026, "beta": 134.27}, "sites": [["Cr", "2a", 0, 0, 0], ["Mn", "2a", 0.2144, 0, 0.8137], ["Mn", "2a", 0.4072, 0, 0.6154], ["Mn", "2a", 0.6111, 0, 0.4166], ["Ge", "2a", 0.8091, 0, 0.2134]]}}, "values": {"formation_energy_eV_per_atom": -0.067, "energy_above_hull_meV_per_atom": 56, "cohesive_energy_eV_per_atom": 3.48, "band_gap_eV": 0.0, "states_at_fermi_level_per_eV_per_atom": 0.66, "unenhanced_sommerfeld_coefficient_mJ_per_K2_per_mol_of_atoms": 1.56, "density_g_per_cm3": 6.72, "volume_Å3_per_atom": 14.31, "magnetic_order": "antiferromagnetic", "kind_of_order_is_decided_in_this_method": true, "net_moment_μB_per_formula_unit": 0.0, "dimensions_of_bonding": 3, "is_polar": true, "nearest_neighbours_Å": {"Cr–Mn": 2.63, "Mn–Ge": 2.67}, "neighbours": {"Cr": "9 Mn at 2.63 to 2.85 Å and 3 Ge (1 at 2.73 and 2 at 2.79 Å) [cuboctahedron]", "Mn1": "3 Cr (1 at 2.63 and 2 at 2.85 Å), 3 Ge (2 at 2.67 and 1 at 2.68 Å) and 6 Mn at 2.71 to 2.77 Å [cuboctahedron]", "Mn2": "3 Cr (2 at 2.66 and 1 at 2.71 Å), 3 Ge (2 at 2.69 and 1 at 2.70 Å) and 6 Mn (2 at 2.74, 2 at 2.77 and 2 at 2.79 Å) [cuboctahedron]", "Mn3": "3 Cr (2 at 2.67 and 1 at 2.72 Å), 3 Ge (1 at 2.68 and 2 at 2.80 Å) and 6 Mn at 2.71 to 2.79 Å [cuboctahedron]", "Ge": "9 Mn at 2.67 to 2.80 Å and 3 Cr (1 at 2.73 and 2 at 2.79 Å) [cuboctahedron]"}, "shortest_distances_of_other_pairs_Å": {"Cr–Cr": 3.93, "Ge–Ge": 3.93}, "lowest_mixture_of_other_formulas": [{"formula": "Mn5Ge2", "space_group": "Ibam", "share_of_atoms": 0.467, "formation_energy_eV_per_atom": -0.169, "structure_is_from": "the Materials Project"}, {"formula": "Mn4Ge", "space_group": "I4/m", "share_of_atoms": 0.333, "formation_energy_eV_per_atom": -0.132, "structure_is_from": "our own calculations"}, {"formula": "Cr", "share_of_atoms": 0.2}], "energy_above_that_mixture_meV_per_atom": 56}, "notes_on_the_results": {"notes": ["The crystal's relaxation moved far from the starting structure.", "The formation energy is relative to antiferromagnetic bcc Cr, antiferromagnetic δ-Mn (lower in r²SCAN than its usual form) and diamond Ge."]}, "run_times": {"relaxation_and_ground_state": ["The learned potential PET-OMat, first guess at the structure, which DFT may not use (5 atoms): 8 s on 4 vCPUs (AMD EPYC).", "r²SCAN single point, 2 runs (5 atoms, spin-polarised): 4.4 min (160 k-points) and 7.0 min (540 k-points, light settings) on 4 vCPUs (Intel Xeon).", "r²SCAN relaxation, 8 runs (spin-polarised): from 15 s (5 atoms, 540 k-points, 5 steps) to 54 s (10 atoms, 300 k-points, 4 steps) on 16 vCPUs, summing to 4.8 min.", "r²SCAN single point, 24 runs (5 atoms, spin-polarised, light settings): from 19 s to 50 s (both of those: 540 k-points) on 4 vCPUs (Intel Xeon), summing to 12 min.", "r²SCAN single point, 32 runs (spin-polarised): from 7 s (10 atoms, 250 k-points, light settings) to 42 s (10 atoms, 240 k-points, light settings) on 16 vCPUs, summing to 5.8 min.", "r²SCAN single point with band energies (10 atoms, 648 k-points, bands at 414 k-points, spin-polarised): 3.3 min on 16 vCPUs (Intel Xeon).", "Together these used 5.3 vCPU-hours."]}}